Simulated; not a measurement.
{"material": "amorphous Ti₀.₆Hf₀.₄O₁.₇₁N₀.₁₉ on Si", "family": "amorphous insulators on silicon, germanium and other cubic channels", "design": {"channel": "Si", "host": "Ti", "guest": "Hf", "share": 0.4, "nitrogen": 0.1}, "what": "one cell of amorphous Ti₀.₆Hf₀.₄O₁.₇₁N₀.₁₉", "formula": "Hf14Ti21N6O61", "method": "Quenched from the melt with the learned potential PET-MAD, which also gave the vibrations, and relaxed with its cell in r²SCAN (our DFT code). The gap with vibrations is from one snapshot, so its difference from the gap at rest is noisy. A gap is at Γ. It passes over one filled level for every 20 anions, and up to as many empty ones that are spread over fewer than ten atoms. The optical permittivity is from r²SCAN in VASP.", "check_against_measurements": {"summary": "This method failed its check, against internal photoemission from one group on 12 channels and photoemission from seven groups on silicon. Between channels, a change in the insulator's conduction edge over the channel's valence edge was 0.68 eV off (root mean square), where 0.5 was allowed and predicting no change gives 0.70. A change of insulator was 0.69 eV off for electrons, against 0.64, and 0.87 for holes, against 0.92. Without silica, both were about twice as far off as predicting no change. Against internal photoemission, the conduction edges of insulators other than silica lay 0.5 eV too low on silicon, on average, and 0.5 eV too high on germanium. Barriers for holes were 0.7 eV too high on average, and Al₂O₃'s and HfO₂'s on silicon 0.9 to 2.3 eV too high. Nine of the alloy channels weren't compared, SiGe among them. The channel's gap, which the barrier for electrons subtracts, is unchecked, as are the density, the permittivity and the bonds.", "properties": {}}, "caveats": ["By our own rule, a cell is partly crystallised if its cations' strongest Bragg peak is over half a perfect crystal's. Glassy ones have 0.15 to 0.4 of it, and some lie between.", "The hybrid's gaps of these glasses can miss those of real films by about 2 eV either way. Silica's is 9.9 eV against a measured 8.9 (Afanas'ev and Stesmans, 2000)."], "quench_ps": 14.4, "partly_crystallised": false, "density_g_cm3": 6.181, "optical_permittivity_zz": 5.233, "gap_ev": {"r2scan": 2.95, "hse06": 3.959, "dielectric_dependent_pbe0": 4.189, "dielectric_dependent_pbe0_with_vibrations": 3.943}, "cations": {"Hf": {"anions_around": 6.571, "median_bond_angstrom": 2.14}, "Ti": {"anions_around": 5.619, "median_bond_angstrom": 1.957}}, "largest_force_left_ev_angstrom": 0.023, "structure_from_learned_potential": {"lattice_angstrom": [[10.793, 0.0, 0.0], [0.0, 10.793, 0.0], [0.0, 0.0, 10.793]], "sites_fractional": [["O", 0.488, 0.9151, 0.2915], ["O", 0.5221, 0.7068, 0.4852], ["Ti", 0.626, 0.4578, 0.1516], ["O", 0.5291, 0.5464, 0.0168], ["Ti", 0.8281, 0.1327, 0.1731], ["O", 0.3601, 0.8673, 0.083], ["N", 0.4395, 0.2279, 0.5899], ["O", 0.9865, 0.7101, 0.4089], ["O", 0.6602, 0.5762, 0.2523], ["Ti", 0.2097, 0.9323, 0.1075], ["Hf", 0.6428, 0.527, 0.8596], ["Hf", 0.8934, 0.3275, 0.9088], ["O", 0.2139, 0.4819, 0.8385], ["O", 0.5173, 0.6529, 0.7644], ["Hf", 0.8, 0.9785, 0.4604], ["O", 0.627, 0.9033, 0.6981], ["O", 0.3891, 0.0044, 0.7862], ["Hf", 0.293, 0.4774, 0.2514], ["Ti", 0.9319, 0.8442, 0.0341], ["O", 0.9336, 0.5637, 0.2217], ["O", 0.8978, 0.9974, 0.1145], ["O", 0.2077, 0.0323, 0.2408], ["O", 0.6362, 0.0485, 0.4929], ["O", 0.4346, 0.0901, 0.0853], ["Ti", 0.0913, 0.8154, 0.3409], ["O", 0.2454, 0.5865, 0.0974], ["Hf", 0.8626, 0.4552, 0.6202], ["Ti", 0.0235, 0.5428, 0.3704], ["O", 0.5747, 0.7837, 0.1142], ["O", 0.2799, 0.5653, 0.6266], ["O", 0.5618, 0.2776, 0.0146], ["O", 0.0143, 0.4511, 0.0131], ["N", 0.3486, 0.012, 0.5198], ["O", 0.0085, 0.9626, 0.385], ["Ti", 0.5458, 0.9535, 0.1088], ["Hf", 0.5054, 0.034, 0.6213], ["O", 0.7325, 0.8263, 0.3864], ["Hf", 0.4763, 0.1484, 0.9045], ["Ti", 0.0752, 0.1248, 0.353], ["Ti", 0.4442, 0.3041, 0.4311], ["Ti", 0.1329, 0.4582, 0.6798], ["O", 0.8714, 0.8864, 0.8753], ["Ti", 0.9255, 0.1793, 0.6553], ["N", 0.4981, 0.4167, 0.7633], ["O", 0.6036, 0.1546, 0.7549], ["Ti", 0.8949, 0.5895, 0.069], ["Ti", 0.1663, 0.1369, 0.8805], ["Hf", 0.3334, 0.6822, 0.478], ["Ti", 0.9358, 0.7366, 0.7649], ["O", 0.2535, 0.3325, 0.1213], ["O", 0.9738, 0.5692, 0.7388], ["O", 0.1686, 0.9757, 0.9491], ["O", 0.7598, 0.3954, 0.7921], ["O", 0.8214, 0.7473, 0.0991], ["O", 0.6547, 0.0713, 0.1794], ["O", 0.2317, 0.1887, 0.3976], ["O", 0.6904, 0.3057, 0.2364], ["O", 0.1892, 0.6131, 0.3606], ["N", 0.3016, 0.6993, 0.8914], ["O", 0.7614, 0.4815, 0.0195], ["O", 0.0105, 0.2016, 0.2166], ["O", 0.1272, 0.0915, 0.7242], ["Ti", 0.3754, 0.553, 0.767], ["Hf", 0.411, 0.6852, 0.067], ["O", 0.0866, 0.8273, 0.1625], ["Ti", 0.5859, 0.3127, 0.659], ["O", 0.0401, 0.484, 0.5335], ["O", 0.3286, 0.7934, 0.6263], ["O", 0.7021, 0.5417, 0.61], ["O", 0.1096, 0.4179, 0.2751], ["O", 0.4746, 0.3854, 0.2211], ["O", 0.0589, 0.2277, 0.9693], ["O", 0.0411, 0.1705, 0.518], ["O", 0.8599, 0.1567, 0.8224], ["O", 0.7475, 0.6726, 0.8193], ["O", 0.8231, 0.2378, 0.0496], ["O", 0.0864, 0.8087, 0.7388], ["O", 0.8412, 0.7735, 0.6275], ["O", 0.8508, 0.0204, 0.6361], ["O", 0.4126, 0.646, 0.2564], ["Hf", 0.2356, 0.1607, 0.5832], ["Ti", 0.7595, 0.3012, 0.4114], ["O", 0.9927, 0.3357, 0.7327], ["O", 0.3552, 0.4474, 0.4258], ["O", 0.2208, 0.3306, 0.6433], ["N", 0.7968, 0.27, 0.5849], ["Hf", 0.5886, 0.7449, 0.3106], ["O", 0.6102, 0.9975, 0.9477], ["Ti", 0.5386, 0.2168, 0.1729], ["Hf", 0.2611, 0.8537, 0.7784], ["Ti", 0.0944, 0.3281, 0.1222], ["Hf", 0.6619, 0.7188, 0.6463], ["N", 0.0093, 0.6941, 0.9629], ["O", 0.2547, 0.8357, 0.3862], ["O", 0.4556, 0.1649, 0.3228], ["O", 0.6007, 0.3546, 0.4726], ["Hf", 0.7467, 0.0047, 0.8078], ["O", 0.8336, 0.139, 0.3581], ["O", 0.8537, 0.4352, 0.4166], ["Ti", 0.1599, 0.6028, 0.9498], ["Ti", 0.357, 0.0129, 0.3548], ["O", 0.3077, 0.2178, 0.8835]]}, "structure_after_r2scan": {"lattice_angstrom": [[10.351, -0.287, 0.151], [-0.287, 10.815, 0.228], [0.151, 0.228, 10.969]], "sites_fractional": [["O", 0.5037, 0.9028, 0.2839], ["O", 0.5566, 0.6883, 0.4567], ["Ti", 0.6266, 0.4538, 0.1371], ["O", 0.5266, 0.5473, 0.0117], ["Ti", 0.8349, 0.1226, 0.1825], ["O", 0.3563, 0.8716, 0.0874], ["N", 0.4406, 0.218, 0.5849], ["O", 0.993, 0.7044, 0.4242], ["O", 0.6826, 0.5774, 0.2212], ["Ti", 0.2167, 0.9529, 0.1256], ["Hf", 0.6394, 0.5213, 0.8492], ["Hf", 0.8949, 0.3334, 0.9117], ["O", 0.2097, 0.483, 0.8395], ["O", 0.4889, 0.6094, 0.7529], ["Hf", 0.7968, 0.9619, 0.4693], ["O", 0.609, 0.888, 0.736], ["O", 0.3433, 0.9603, 0.7744], ["Hf", 0.2872, 0.4671, 0.2533], ["Ti", 0.9476, 0.8552, 0.0176], ["O", 0.9542, 0.5913, 0.2158], ["O", 0.8865, 0.9993, 0.0989], ["O", 0.2329, 0.0332, 0.2766], ["O", 0.6113, 0.9801, 0.505], ["O", 0.4228, 0.1049, 0.0916], ["Ti", 0.0905, 0.8263, 0.3595], ["O", 0.2483, 0.5781, 0.1044], ["Hf", 0.8496, 0.4602, 0.6153], ["Ti", 0.019, 0.5411, 0.3604], ["O", 0.5821, 0.7972, 0.0943], ["O", 0.2621, 0.6081, 0.6285], ["O", 0.5757, 0.2979, 0.0282], ["O", 0.0156, 0.4576, 0.0165], ["N", 0.3109, 0.0238, 0.527], ["O", 0.0146, 0.9689, 0.4093], ["Ti", 0.5335, 0.957, 0.1125], ["Hf", 0.4789, 0.0046, 0.6396], ["O", 0.7654, 0.8453, 0.3403], ["Hf", 0.4962, 0.1849, 0.9121], ["Ti", 0.1042, 0.1295, 0.3667], ["Ti", 0.4371, 0.3074, 0.4267], ["Ti", 0.1176, 0.4843, 0.6729], ["O", 0.8782, 0.887, 0.8615], ["Ti", 0.9219, 0.183, 0.6625], ["N", 0.5003, 0.3669, 0.7845], ["O", 0.5938, 0.1363, 0.7473], ["Ti", 0.8911, 0.6033, 0.0691], ["Ti", 0.1531, 0.1246, 0.8841], ["Hf", 0.3559, 0.661, 0.4574], ["Ti", 0.9158, 0.7525, 0.7376], ["O", 0.2463, 0.3292, 0.1207], ["O", 0.967, 0.5865, 0.7176], ["O", 0.1287, 0.9818, 0.9864], ["O", 0.7626, 0.3956, 0.7925], ["O", 0.8236, 0.7574, 0.0902], ["O", 0.6511, 0.0833, 0.1762], ["O", 0.2475, 0.2459, 0.4091], ["O", 0.691, 0.3148, 0.2411], ["O", 0.1952, 0.5952, 0.3573], ["N", 0.2962, 0.7096, 0.9049], ["O", 0.7651, 0.4813, 0.0067], ["O", 0.0293, 0.1719, 0.2264], ["O", 0.1005, 0.1195, 0.7293], ["Ti", 0.3656, 0.4732, 0.7509], ["Hf", 0.4129, 0.6889, 0.0602], ["O", 0.0926, 0.8409, 0.1848], ["Ti", 0.5922, 0.2911, 0.649], ["O", 0.0445, 0.4735, 0.5291], ["O", 0.422, 0.8014, 0.6043], ["O", 0.6864, 0.5432, 0.6265], ["O", 0.0882, 0.4079, 0.2702], ["O", 0.4649, 0.3746, 0.2339], ["O", 0.0692, 0.2407, 0.9579], ["O", 0.0424, 0.1823, 0.5194], ["O", 0.8505, 0.1641, 0.8324], ["O", 0.7384, 0.6795, 0.8063], ["O", 0.8605, 0.2542, 0.0792], ["O", 0.0835, 0.8111, 0.71], ["O", 0.8145, 0.7976, 0.6026], ["O", 0.8365, 0.033, 0.6449], ["O", 0.4235, 0.6443, 0.2502], ["Hf", 0.2329, 0.1869, 0.5962], ["Ti", 0.7601, 0.3015, 0.4054], ["O", 0.9918, 0.3504, 0.7314], ["O", 0.3754, 0.467, 0.4316], ["O", 0.2549, 0.3682, 0.6528], ["N", 0.787, 0.273, 0.5861], ["Hf", 0.62, 0.7423, 0.2836], ["O", 0.6023, 0.0249, 0.9538], ["Ti", 0.5315, 0.2111, 0.1881], ["Hf", 0.2734, 0.7946, 0.7381], ["Ti", 0.08, 0.3213, 0.1216], ["Hf", 0.6174, 0.7254, 0.6397], ["N", 0.0155, 0.7009, 0.9648], ["O", 0.2657, 0.8192, 0.3987], ["O", 0.465, 0.1523, 0.3397], ["O", 0.6047, 0.3544, 0.4687], ["Hf", 0.7371, 0.001, 0.8177], ["O", 0.8154, 0.1339, 0.3664], ["O", 0.8492, 0.4489, 0.415], ["Ti", 0.1617, 0.599, 0.9595], ["Ti", 0.3725, 0.9871, 0.3792], ["O", 0.3133, 0.1883, 0.8709]]}, "run_times": ["r²SCAN and HSE06 on the channel's crystal in our DFT code (8 atoms): 26 s on 16 vCPUs (Intel Xeon).", "melt, quench and vibrations of the glass with PET-MAD, 6 runs (102 atoms): 1,006 to 1,178 s each on 4 vCPUs (Intel Xeon).", "r²SCAN relaxation of the glass in our DFT code, 6 runs (102 atoms): 224 to 1,643 s each on 16 vCPUs (AMD EPYC, Intel Xeon).", "levels of the glass in our DFT code, once with HSE06 and twice with dielectric-dependent PBE0, 6 runs (102 atoms): 353 to 1,717 s each on 16 vCPUs (AMD EPYC).", "melt and quench of the insulator on the channel with PET-MAD, 10 runs (219 atoms): 956 to 1,592 s each on 16 vCPUs (AMD EPYC, Intel Xeon).", "r²SCAN relaxation of the stack in our DFT code, 10 runs (219 atoms): 168 to 379 s each on 16 vCPUs (AMD EPYC, Intel Xeon)."]}